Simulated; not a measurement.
{"formula": "HgCd2O3", "space_group": "R-3m", "property": "Seebeck coefficient against doping and temperature", "of": {"carriers": "holes"}, "method": {"name": "Boltzmann equation at a constant relaxation time, on HSE06's bands with spin–orbit coupling, as our own script fitted them to its levels and r²SCAN's", "program": "The DFT code and BoltzTraP2 26.3.1", "known_error": "In our tests on 16 doped crystals with gaps under 1 eV in r²SCAN, it missed 66 measured coefficients by 20 μV/K in the median, and nine in ten by under 70."}, "notes": ["BoltzTraP2 interpolated the bands from 366 k-points that symmetry leaves distinct, and misses further points near the edges by about 2 meV.", "Each mass is that of one parabolic band with as many holes and the same conductivity or Seebeck coefficient.", "The values without an axis are for grains of all orientations side by side.", "While one sign of carrier conducts, the coefficient depends on how the relaxation time changes with energy, and not on its length. The second set of values has scattering in proportion to the density of states, which in doped crystals missed measurements by more, nearly always falling short, and sometimes had the wrong sign.", "Doping only moves the Fermi level in the static crystal's bands, which is crude at 10²¹ per cm³. Phonon drag and polarons are left out, and whether the crystal can be so doped or so heated isn't calculated.", "The remaining notes are on the crystal's structure and ground state.", "The gap of an oxide of Zn, Cd, In or tetravalent Sn in r²SCAN is often half the real one."], "caution": "Some of these results are doubtful; see the notes after them.", "structure": {"cell": {"a": 3.42, "c": 26.827}, "sites": [["Hg", "3a", 0, 0, 0], ["Cd", "6c", 0, 0, 0.2161], ["O", "3b", 0, 0, 0.5], ["O", "6c", 0, 0, 0.0736]], "relaxed_in": "r²SCAN", "starting_structure": "a calculated one from the Alexandria database"}, "values": {"net_doping_per_cm3": [1e+18, 1e+19, 1e+20, 1e+21], "seebeck_coefficient_microvolt_per_K": {"300 K": [723, 525, 328, 145], "600 K": [794, 596, 397, 201], "900 K": [818, 628, 430, 232]}, "seebeck_coefficient_with_scattering_by_density_of_states_microvolt_per_K": {"300 K": [666, 468, 276, 116], "600 K": [762, 564, 367, 179], "900 K": [239, 598, 408, 213]}, "seebeck_coefficient_by_axis_microvolt_per_K": {"a": {"300 K": [724, 526, 330, 146], "600 K": [799, 600, 402, 207], "900 K": [827, 635, 437, 239]}, "c": {"300 K": [720, 522, 325, 140], "600 K": [781, 583, 384, 186], "900 K": [792, 607, 408, 208]}}, "conductivity_over_relaxation_time_1e18_per_ohm_m_s": {"300 K": [0.025, 0.25, 2.5, 25], "600 K": [0.023, 0.23, 2.3, 23], "900 K": [0.021, 0.21, 2.1, 20]}, "conductivity_over_relaxation_time_by_axis_1e18_per_ohm_m_s": {"a": {"300 K": [0.027, 0.27, 2.7, 27], "600 K": [0.025, 0.25, 2.5, 25], "900 K": [0.024, 0.23, 2.3, 23]}, "c": {"300 K": [0.022, 0.22, 2.2, 21], "600 K": [0.019, 0.19, 1.9, 18], "900 K": [0.016, 0.16, 1.6, 15]}}, "undoped_seebeck_coefficient_microvolt_per_K": {"900 K": -460}, "undoped_seebeck_coefficient_with_scattering_by_density_of_states_microvolt_per_K": {"900 K": -699}, "undoped_seebeck_coefficient_by_axis_microvolt_per_K": {"a": {"900 K": -392}, "c": {"900 K": -568}}, "undoped_conductivity_over_relaxation_time_1e18_per_ohm_m_s": {"900 K": 0.0037}, "undoped_conductivity_over_relaxation_time_by_axis_1e18_per_ohm_m_s": {"a": {"900 K": 0.0034}, "c": {"900 K": 0.0043}}, "undoped_carriers_of_each_sign_per_cm3": {"900 K": 2.8e+16}, "fermi_level_below_the_valence_band_top_eV": {"300 K": [-0.15, -0.09, -0.03, 0.05], "600 K": [-0.36, -0.24, -0.12, 0.02], "900 K": [-0.58, -0.4, -0.22, -0.03]}, "conductivity_mass_in_electron_masses": {"300 K": [1.1, 1.1, 1.1, 1.1], "600 K": [1.2, 1.2, 1.2, 1.3], "900 K": [1.4, 1.4, 1.4, 1.4]}, "seebeck_mass_in_electron_masses": {"300 K": [5.9, 5.9, 5.9, 5.8], "600 K": [5.1, 5.1, 5.1, 4.9], "900 K": [4.4, 4.4, 4.4, 4.2]}, "highest_power_factor_over_relaxation_time_1e10_W_per_m_K2_s": {"300 K": 52, "600 K": 91, "900 K": 110}, "doping_at_that_power_factor_per_cm3": {"300 K": 9e+20, "600 K": 1e+21, "900 K": 1e+21}, "seebeck_coefficient_at_that_power_factor_microvolt_per_K": {"300 K": 153, "600 K": 201, "900 K": 232}, "gap_of_these_bands_eV": 1.35}, "ground_state": {"method": "r²SCAN", "program": "dft", "energy_above_hull_meV_per_atom": 7, "magnetic_order": "none"}, "notes_on_the_results": {"notes": ["The bands are r²SCAN's, corrected by a fit to HSE06's own levels at 56 k-points. Near the edges the fit misses a point that is left out of it by about 2 meV, on average.", "The bands have a gap of 1.35 eV, against a gap of 0.46 eV in r²SCAN with spin–orbit coupling.", "Within 0.3 eV of their top, the valence bands have maxima at the zone-boundary point k = (0, 0, 1.5) (one valley, shared by 2 bands) and at the zone-boundary point k = (0.5, 0, 0.5) (3 valleys). Here k is in the reciprocal axes of the conventional cell. Valleys with a barrier of under 15 meV between them count as one.", "At 900 K and light doping, the undoped crystal's own electrons and holes shrink the second set's values, which then hang on the gap.", "The undoped values hang on the gap, and the coefficient above all on the assumption that electrons and holes have the same relaxation time. At 900 K they hold only for a perfect crystal, since a real one's defects can outnumber so few carriers. At 900 K the coefficient can be tens of μV/K off, since the sums count no state over 18 kT from the Fermi level. At 300 and 600 K the gap is too wide for the sums to give them.", "The highest power factor is sought among the dopings of 10¹⁷ to 10²¹ per cm³ that give the coefficient the carriers' own sign, and leave the Fermi level within 0.5 eV of the gap. At 600 and 900 K it is still rising at one of those limits."]}, "run_times": {"this_property": ["r²SCAN+SOC single point with band energies, 5 runs (6 atoms, 242 k-points): from 5 s (bands at 36 k-points) to 11 s (bands at 100 k-points) on 16 vCPUs, summing to 37 s.", "r²SCAN+SOC single point with band energies, 2 runs (6 atoms, 242 k-points): 14 s (bands at 10 k-points) and 15 s (bands at 11 k-points) on 4 vCPUs (Intel Xeon 6975P-C).", "Gaussian-process model of a hybrid's correction to the bands, 3 runs: 1 to 2 s each on 4 vCPUs (AMD EPYC), summing to 5 s.", "HSE06+SOC single point with band energies, 2 runs (6 atoms, 50 k-points, light settings): 39 s (bands at 20 k-points) and 60 s (bands at 26 k-points) on 16 vCPUs (AMD EPYC).", "BoltzTraP2, band interpolation and Boltzmann transport (6 atoms, 5 bands, 366 irreducible k-points): 9 s on 4 vCPUs (AMD EPYC).", "BoltzTraP2, band interpolation and search for valleys (6 atoms, 5 bands, 366 irreducible k-points): 7 s on 4 vCPUs (AMD EPYC).", "Together these used 40 vCPU-minutes."]}}